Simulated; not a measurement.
{"formula": "Zr2GeSiTe2", "space_group": "P-4m2", "property": "electric field gradients and quadrupole couplings", "method": {"name": "r²SCAN+rVV10", "program": "dft", "known_error": "In our tests on 74 crystals, 83 quadrupole couplings of various elements lay typically 10% from the measured ones, and within 25% four times in five, though small ones can be far off."}, "notes": ["The gradients are for atoms at rest. Vzz is the tensor's principal value of largest size. A coupling is the size of eQVzz/h, for the isotope's tabulated quadrupole moment Q (Stone, IAEA, INDC(NDS)-0833, 2021).", "Spin–orbit coupling is left out, which can move the gradients at and beside Te. In our tests it moved some heavy elements' by next to nothing, and Bi's in Bi₂Se₃ by over half."], "caution": "Some of these results are doubtful; see the notes after them.", "structure": {"cell": {"a": 3.724, "c": 9.775}, "sites": [["Zr", "2g", 0, 0.5, 0.219], ["Ge", "1a", 0, 0, 0], ["Si", "1b", 0.5, 0.5, 0], ["Te", "2g", 0, 0.5, 0.647]], "relaxed_in": "r²SCAN+rVV10", "starting_structure": "a calculated one from the Open Quantum Materials Database"}, "values": {"sites": {"Zr": {"Vzz_1e21_V_per_m2": 2.26, "asymmetry": 0.36, "isotope": "91Zr", "quadrupole_coupling_size_MHz": 9.61, "highest_NQR_line_MHz": 2.82}, "Ge": {"Vzz_1e21_V_per_m2": -15.4, "asymmetry": 0.0, "Vzz_axis": "along c", "isotope": "73Ge", "quadrupole_coupling_size_MHz": 73.0, "highest_NQR_line_MHz": 12.2}, "Si": {"Vzz_1e21_V_per_m2": -6.52, "asymmetry": 0.0}, "Te": {"Vzz_1e21_V_per_m2": -2.11, "asymmetry": 0.18}}}, "ground_state": {"method": "r²SCAN+rVV10", "program": "dft", "energy_above_hull_meV_per_atom": 4, "magnetic_order": "none"}, "notes_on_the_results": {"notes": ["By Löwdin's projections, Ge's p orbital along the axis of Vzz holds 1.19 electrons, and the two across it 0.86 each on average. These counts move charge from anions to cations, so they compare only between sites with like neighbours, and to about 0.03 electron. In our tests such counts followed large changes of a gradient, but not always those of about 10%.", "At Zr, Si and Te, a coarser mesh of k-points may change the gradient by up to a quarter, or by 0.04 × 10²¹ V/m² where it is small."]}, "run_times": {"this_property": ["r²SCAN+rVV10 single point with electric field gradients (6 atoms, 2,904 k-points): 13 s on 16 vCPUs (AMD EPYC).", "r²SCAN+rVV10 single point with electric field gradients (6 atoms, 1,352 k-points): 25 s on 4 vCPUs (AMD EPYC).", "r²SCAN+rVV10 single point (6 atoms, 845 k-points): 24 s on 4 vCPUs (AMD EPYC).", "Together these used 6.7 vCPU-minutes."]}}